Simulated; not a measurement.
{"formula": "Na5AlO4", "space_group": "Pbca", "property": "relaxed structure and formation energy", "method": {"name": "r²SCAN", "program": "dft", "known_error": "On oxides and halides in our tests, it missed measured formation enthalpies by 0.07 eV per atom and volumes by 1% on average. Its competing phases and elements may have used any of our builds. Put on one zero, their energies agreed within 0.13 meV per atom in nine of ten, but about one magnetic run in fifty ended in another state."}, "notes": ["A learned potential took the relaxation's first steps, and DFT finished it. No distortion of lower symmetry was looked for, except any that an order of spins or orbitals brings, so the crystal may be unstable against one.", "The hull is built from a list of measured and predicted phases of these elements, in the same method. Most of those were relaxed by a learned potential and then loosely by DFT, which in a few left the potential's cell as it was.", "A label such as Na1 counts that element's sites, in the structure's order.", "The formation energy is relative to bcc Na, fcc Al and O₂ molecules.", "The gap in r²SCAN is typically 20 to 30% too narrow, by our tests."], "caution": "Some of these results are doubtful; see the notes after them.", "structure": {"cell": {"a": 5.873, "b": 17.803, "c": 10.083}, "sites": [["Na", "8c", 0.0807, 0.1381, 0.199], ["Na", "8c", 0.0865, 0.5016, 0.1618], ["Na", "8c", 0.0868, 0.0645, 0.9399], ["Na", "8c", 0.1069, 0.7501, 0.0839], ["Na", "8c", 0.1091, 0.6727, 0.8277], ["Al", "8c", 0.1766, 0.1242, 0.4608], ["O", "8c", 0.1239, 0.6197, 0.0474], ["O", "8c", 0.198, 0.5484, 0.3735], ["O", "8c", 0.238, 0.6262, 0.6307], ["O", "8c", 0.2355, 0.7086, 0.3779]], "relaxed_in": "r²SCAN", "before_relaxation": {"source": "a measured one from the Crystallography Open Database", "space_group": "Pbca", "cell": {"a": 5.894, "b": 17.87, "c": 10.095}, "sites": [["Na", "8c", 0.0836, 0.1372, 0.1986], ["Na", "8c", 0.0879, 0.5011, 0.1603], ["Na", "8c", 0.0897, 0.0643, 0.9383], ["Na", "8c", 0.105, 0.7497, 0.0834], ["Na", "8c", 0.106, 0.6734, 0.8268], ["Al", "8c", 0.1787, 0.1242, 0.4609], ["O", "8c", 0.1195, 0.6192, 0.0458], ["O", "8c", 0.1963, 0.5487, 0.3742], ["O", "8c", 0.2348, 0.6266, 0.6303], ["O", "8c", 0.2358, 0.7079, 0.3777]]}}, "values": {"formation_energy_eV_per_atom": -1.987, "energy_above_hull_meV_per_atom": 0, "cohesive_energy_eV_per_atom": 4.02, "band_gap_eV": 3.24, "gap_is_direct": true, "least_direct_gap_eV": 3.24, "density_g_per_cm3": 2.59, "volume_Å3_per_atom": 13.18, "magnetic_order": "none", "dimensions_of_bonding": 3, "is_polar": false, "nearest_neighbours_Å": {"Al–O": 1.77, "Na–O": 2.22}, "neighbours": {"Na1": "6 O at 2.34 to 2.84 Å and 1 Al at 2.71 Å", "Na2": "4 O at 2.38 to 2.52 Å [NaO₄, with angles of 74 to 134°]", "Na3, Na4 and Na5": "4 O at 2.22 to 2.53 Å [NaO₄, with angles of 75 to 158°; more O from 3.15 Å]", "Al": "4 O (2 at 1.77, 1 at 1.79 and 1 at 1.80 Å) [AlO₄ tetrahedron]", "O1": "1 Al at 1.77 Å and 6 Na (5 at 2.24 to 2.41 and 1 at 2.84 Å)", "O2": "1 Al at 1.77 Å and 6 Na at 2.22 to 2.71 Å", "O3 and O4": "1 Al at 1.79 to 1.80 Å and 5 Na at 2.28 to 2.52 Å"}, "shortest_distances_of_other_pairs_Å": {"Na–Na": 2.79}, "lowest_mixture_of_other_formulas": [{"formula": "Na8Al2O7", "space_group": "P2_1/c", "share_of_atoms": 0.85, "formation_energy_eV_per_atom": -2.096, "structure_is_by_analogy": true}, {"formula": "Na2O", "space_group": "Fm-3m", "share_of_atoms": 0.15, "formation_energy_eV_per_atom": -1.356, "structure_is_from": "the Materials Project"}], "energy_above_that_mixture_meV_per_atom": -2}, "measured": ["Measured at an unlisted temperature: a = 5.894 Å, b = 17.870 Å and c = 10.095 Å (Journal of the Chemical Society. Chemical Communications, page 379, 1981; COD 7117899). The relaxed volume is 0.8% smaller. In the measured cell, the relaxed fractional coordinates put every atom within 0.04 Å of its measured place.", "Measured: volume 13.29 Å³/atom (diffraction)."], "notes_on_the_results": {"notes": ["Through its 4 to 6 O, each Na shares faces with 0 to 3 Na and 0 to 1 Al, edges with 1 to 3 Na and 1 to 2 Al, and corners with 13 to 15 Na (Na–O–Na 74 to 173°) and 0 to 2 Al. Through its 4 O, Al shares a face with 1 Na, edges with 6 Na, and corners with 7 Na.", "Learned potentials relaxed some other structures of this formula and put them higher, and DFT didn't calculate them, so one may still be lower. The nearest is in space group Pmmn, and is estimated to lie about 5 meV per atom higher.", "The relaxed crystal is itself among the listed phases, one from the Materials Project, and the Materials Project or the COD lists a sample in its space group.", "No moments survive from a start with parallel spins.", "The band gap is direct, at Γ."]}, "run_times": {"relaxation_and_ground_state": ["The learned potential PET-MAD, first guess at the structure, which DFT may not use (80 atoms): 17 s on 4 vCPUs (AMD EPYC).", "r²SCAN single point, 2 runs (80 atoms): 79 s (48 k-points) and 2.2 min (12 k-points, spin-polarised) on 4 vCPUs (Intel Xeon).", "r²SCAN relaxation (80 atoms, 12 k-points, 5 steps): 1.7 min on 4 vCPUs (AMD EPYC).", "r²SCAN single point with band energies, 2 runs (80 atoms, 12 k-points): 36 s (bands at 11 k-points) and 61 s (bands at 40 k-points) on 16 vCPUs (Intel Xeon).", "Together these used 48 vCPU-minutes."]}}